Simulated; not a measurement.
{"formula": "CaMgS2", "space_group": "Cmcm", "property": "elastic stiffness", "method": {"name": "r²SCAN, from the stresses under strains of about 1% with the atoms relaxed, at 0 K", "program": "dft", "known_error": "In our tests of r²SCAN on semiconductors and insulators without moments, the bulk modulus was typically 6% from the measured one (167 crystals), and the shear modulus 4%, mostly too high (57)."}, "notes": ["The constants are the independent ones, in Voigt's notation, with x along a and y in the plane of a and b.", "The remaining notes are on the crystal's structure and ground state.", "The gap in r²SCAN is typically 20 to 30% too narrow, by our tests."], "caution": "The crystal's structure or ground state is in some doubt; see the notes after the results.", "structure": {"cell": {"a": 4.065, "b": 15.87, "c": 5.525}, "sites": [["Ca", "4c", 0, 0.1842, 0.25], ["Mg", "4c", 0, 0.42, 0.25], ["S", "4c", 0, 0.572, 0.25], ["S", "4c", 0, 0.8201, 0.25]], "relaxed_in": "r²SCAN", "starting_structure": "a calculated one from the Alexandria database"}, "values": {"bulk_modulus_GPa": null, "shear_modulus_GPa": null, "young_modulus_GPa": null, "poisson_ratio": null, "elastically_stable": false, "elastic_constants_GPa": {"C11": 91.4, "C12": 43.6, "C13": 24.2, "C22": 120, "C23": 31.3, "C33": 123, "C44": 33.5, "C55": 33.9, "C66": -2.5}, "density_g_per_cm3": 2.39}, "ground_state": {"method": "r²SCAN", "program": "dft", "energy_above_hull_meV_per_atom": 96, "magnetic_order": "none"}, "notes_on_the_results": {"notes": ["The crystal is mechanically unstable, and has no moduli: the strain ε₆ lowers its energy.", "The remaining notes are on the crystal's structure and ground state.", "Another structure of this formula, one from the Materials Project in space group R-3m, lies 67 meV per atom below the crystal."]}, "run_times": {"this_property": ["r²SCAN relaxation in a fixed cell for the elastic constants, 6 runs (8 atoms, 144 k-points): from 8 s to 15 s (both of those: 4 steps) on 16 vCPUs (Intel Xeon), summing to 62 s.", "r²SCAN relaxation in a fixed cell for the elastic constants (8 atoms, 144 k-points, 1 step): 11 s on 4 vCPUs (Intel Xeon).", "Together these used 17 vCPU-minutes."]}}